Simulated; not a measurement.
{"formula": "SrPb3", "space_group": "Pm-3m", "property": "electron–phonon coupling and superconductivity", "method": {"name": "An attempt at harmonic phonons and their coupling to the electrons by linear response in r²SCAN, without spin–orbit coupling", "program": "dft", "known_error": "In our tests, several metals that have been made had an imaginary phonon in PBEsol, and of the 48 that didn't, three had one in r²SCAN."}, "notes": ["The remaining notes are on the crystal's structure and ground state.", "A real form can lie above another if it is made at high pressure or temperature. DFT can also misrank two forms, as r²SCAN puts rutile above anatase, and hcp Co above bcc."], "caution": "The crystal's structure or ground state is in some doubt; see the notes after the results.", "structure": {"cell": {"a": 5.005}, "sites": [["Sr", "1a", 0, 0, 0], ["Pb", "3c", 0, 0.5, 0.5]], "relaxed_in": "r²SCAN", "starting_structure": "a measured one from the Crystallography Open Database"}, "values": {"electron_phonon_coupling_lambda": null, "superconducting_temperature_K": null}, "measured": ["The measured electron–phonon coupling is 0.62, by McMillan's formula from the critical temperature, on a polycrystal (Kong et al., arXiv:1805.09835, 2018).", "The measured superconducting critical temperature is 2 K, by heat capacity, on a polycrystal (Kong et al., arXiv:1805.09835, 2018).", "The coupling isn't measured directly. It is fitted to a tunnelling spectrum, or worked out from the critical temperature with an assumed Coulomb repulsion."], "ground_state": {"method": "r²SCAN", "program": "dft", "energy_above_hull_meV_per_atom": 8, "magnetic_order": "none"}, "notes_on_the_results": {"notes": ["No value is given. In r²SCAN it has an imaginary harmonic phonon, of 6.4i meV at Γ. The crystal may distort, or be held by its atoms' own motion, or the functional may be wrong. Over the three modes of that frequency, Pb has 86% of the atoms' mean square displacement and Sr 14%. Of the mean square motion between Pb and its nearest neighbours (Sr and Pb), 39% is along the bonds and the rest across them. Spin–orbit coupling is left out, which may matter with Pb.", "The remaining notes are on the crystal's structure and ground state.", "The crystal's relaxation began in space group P4/mmm with 4 atoms in the primitive cell, and ended within 0.03 Å of the higher symmetry of space group Pm-3m.", "The crystal lies 8 meV per atom above another structure of this formula, one built by analogy with a form of SrPb₃, in space group R3m.", "Spin–orbit coupling takes the ground state's density of states at the Fermi level from 0.25 to 0.42 per eV per atom."]}, "run_times": {"this_property": ["r²SCAN single point (4 atoms, 5×5×5 k-mesh): 4 s on 4 vCPUs (Intel Xeon Platinum 8375C).", "r²SCAN relaxation, 2 runs (4 atoms, 2 steps): 4 s (500 k-points) and 8 s (13×13×13 k-mesh) on 4 vCPUs.", "r²SCAN DFPT electron–phonon coupling with its ground state, Boltzmann resistivity and Eliashberg equations, stopped early after an imaginary phonon (4 atoms, 6×6×6 k-mesh, 3×3×3 q-mesh): 28 s on 16 vCPUs (AMD EPYC).", "Together these used 8.5 vCPU-minutes."]}}